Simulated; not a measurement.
{"property": "core-level binding energies and their shifts (XPS)", "surface": "bare Cu(111)", "species": "CCTBA (dicobalt hexacarbonyl tert-butylacetylene), adsorbed whole. 2 of its Co are each bonded to 3 Cu of the surface; 5 of its C are each bonded to 1 Cu of the surface; 1 of its C is bonded to 3 Cu of the surface. Within the adsorbate 2 Co–C and 1 Co–Co bonds opened.", "structure_from": "r²SCAN+rVV10 in our DFT code relaxed it, after a search with a learned potential. It's the lowest structure found in which the adsorbate stays whole, and its reactions, which may lead lower, weren't searched for. In that functional it lies at -2.37 eV from the clean slab and the free adsorbate.", "series": ["Core levels after adsorption of CCTBA on the close-packed faces of bare metals, changing the metal", "Core levels after adsorption of CCTBA on the metals, nitrides and oxides that meet in selective deposition, changing the surface"], "slab": "The slab was cut from the bulk crystal, with 4 atomic layers. The lowest 2 are held at the bulk's places. Its pattern was then repeated in a wider cell. Here its cell has 108 Cu, 12 C, 2 Co, 6 O and 10 H in all, on 1.48 nm², which makes 0.67 of the added species per nm².", "definition": "A binding energy is the energy that takes one electron out of that atom's core shell, with the other electrons relaxed and the nuclei held, as in the main line of an X-ray photoelectron spectrum (XPS). It counts from the Fermi level. For a shift from a gas, the clean face's work function is added. A shift is this line less the other, so that a positive one is a higher binding energy. Its initial-state part is the change in the depth of the shell's Kohn–Sham level without a hole, and its final-state part is the rest, which is negative where the hole is better screened. Satellites, multiplets and vibrations are left out.", "method": "Plane-wave PAW DFT in VASP 6.6.1, in r²SCAN, RPBE and PBEsol, all on that one structure, with a cutoff of 450 eV, real-space projectors, Gaussian smearing of 0.15 eV, a shifted 3×3 mesh, and the Coulomb kernel cut off across the vacuum. The PAW files are Cu, C, Co, O and H. Each energy is the difference of two self-consistent total energies, with and without the hole (ΔSCF). The hole is spherical and has no spin, and the rest of the core is frozen. The runs have no spin. The electron goes to the Fermi level. Our own classical correction, for a charge and its mirror image with the calculated dipole, takes out the repulsion of the hole's periodic images. Charges are Bader's, from critic2, and count the hole's own. They're only a rough guide to a shift, since a hole makes its atom's basin swell, and the border between two atoms of one element moves easily. So a species' gain of Bader electrons overstates what the hole draws from the slab, most of all where its atom is bonded to the surface. A bond here is a distance within about 0.4 Å of the sum of two covalent radii.", "scale": "The calculation gives only differences, so each functional is made to match one measured line of each element, which no shift depends on: Co 2p3/2 at 778.06 eV from the Fermi level in CoTe₂ (as given by Shelke et al., 2025); C 1s at 290.84 eV in CH4 gas (as given by Wang and Chong, 2025); O 1s at 539.9 eV in H2O gas (as given by Ozaki et al., 2016); Cu 2p3/2 at 932.7 eV from the Fermi level in copper (as given by the X-Ray Data Booklet).", "known_errors": "Our lab check was on faces of metals, clean and with atoms or small molecules. r²SCAN missed 19 measured shifts of the substrate's own top atoms by 0.07 eV on average, or 20% of their mean size (RPBE by 0.06 eV and PBEsol by 0.06 eV), and by 0.1 at most, and had the right sign in 15 of the 15 of 0.2 eV or more. It missed 34 binding energies by 0.20 eV on average, or 0.05% (RPBE by 0.26 eV and PBEsol by 0.27 eV), and by 0.7 at most. In a change of those from one species or surface to another it missed by 0.29 eV, or 23% of the changes' mean size. That met our own marks. It had no case like this one, with such a species on this sort of substrate, so these values' errors may be larger. A transition metal's own line in a compound is less sure: r²SCAN missed 6 measured shifts of Ti, Cr, Fe and Co between gases by 0.45 eV on average, or 18% (HSE06 by 0.30 eV). The scale of Co is set in a metallic crystal, and carries over to other materials less well. On such scales r²SCAN's binding energies of gases were off from measurements by -0.1 to +0.1 eV for Sn, -1.2 to -0.3 eV for Ti, -1.1 to -0.3 eV for Cr, +0.3 to +0.4 eV for Fe and +0.2 to +0.9 eV for Co (at most 0.3%), and no other element was tested. A distance between such a line and another element's has that error too, and shifts between like compounds should be surer. On the molecules by which we chose the PAW files, r²SCAN's shifts differed on average from those of all-electron PySCF, whose whole core relaxes, by 0.04 eV for Co (5%; 2 molecules; 0.17 eV in the final-state part alone), 0.05 eV for C (1%; 10 molecules; 0.03 eV in the final-state part alone), 0.03 eV for O (2%; 8 molecules; 0.05 eV in the final-state part alone) and 0.09 eV for Cu (16%; 3 molecules; 0.10 eV in the final-state part alone). In tests on Al, Cu or Ru, a line moved by 0.02 eV on average and 0.07 at most with the holes twice as far apart, at the same coverage (6 holes, in PBEsol); by 0.01 eV on average and 0.02 at most with a finer k-mesh (6 holes, in PBEsol); by 0.04 eV on average and 0.14 at most with a cutoff of 600 eV and exact projectors (6 holes, in r²SCAN). At the top of a tall species the holes' distance moved one by 0.11 eV. No thicker slab of a metal was tested. No shift of a surface species from a free molecule was checked against measurements, and such a one also has the error of the face's vacuum level. The lines are for this coverage, and include the field of the species in the other cells. In three PBEsol tests outside metals, a quarter of the coverage moved a line by 0.14 to 0.37 eV, or 14 to 27% of the species' change to the vacuum level. A line also depends on its structure: bonds 0.02 Å shorter moved one molecule's Hf 4f by 0.22 eV.", "doubts_on_the_structure": ["It counts as whole, but has 2 Co–C and 1 Co–Co bonds stretched by over 18%, and so has gone part of the way to a reaction."], "substrate": {"about": "Its own lines are of a hole in a supercell of 64 atoms of the bulk crystal, at the slab's calculated lattice. The scales' crystals have lattices of their own, so even a pure metal's line can differ a little from the one that sets its scale.", "binding_energy_eV": {"Cu 2p3/2": {"r²SCAN": 932.8, "RPBE": 932.81, "PBEsol": 932.81}}, "clean_face's_work_function_eV": {"r²SCAN": 4.85, "RPBE": 4.61, "PBEsol": 4.92}, "work_function_with_the_species_in_r²SCAN_eV": 4.98}, "lines": [{"line": "Co 2p3/2", "atom": "Co1", "which_is": "Co in CCTBA, bonded to 4 C, and to 3 Cu of the surface", "atoms_like_it_with_itself": 2, "bond_lengths_ang": {"C": [1.75, 1.77, 1.78, 2.17], "surface Cu": [2.44, 2.52, 2.58]}, "height_over_the_clean_face's_outermost_heavy_atom_ang": 2.1, "binding_energy_eV": {"r²SCAN": 779.38, "RPBE": 779.42, "PBEsol": 779.42}, "shifts": [{"from": "free CCTBA's Co bonded to 5 C and Co", "eV": {"r²SCAN": -2.64, "RPBE": -2.71, "PBEsol": -2.52}, "initial-state_part_in_r²SCAN_eV": -0.41, "final-state_part_in_r²SCAN_eV": -2.23}], "in_r²SCAN": {"bader_charge_without_and_with_the_hole_e": [0.47, 0.35], "species'_gain_of_bader_electrons_with_the_hole": 0.89, "range_of_the_like_atoms'_initial-state_shifts_from_this_one_eV": [0.0, 0.08], "correction_for_the_hole's_images_already_included_eV": 0.0}}, {"line": "C 1s", "atom": "C2", "which_is": "C in CCTBA, bonded to H, C and Co, and to 3 Cu of the surface", "atoms_like_it_with_itself": 1, "bond_lengths_ang": {"H": [1.11], "C": [1.43], "Co": [2.17], "surface Cu": [2.08, 2.19, 2.37]}, "height_over_the_clean_face's_outermost_heavy_atom_ang": 1.7, "binding_energy_eV": {"r²SCAN": 283.34, "RPBE": 283.44, "PBEsol": 283.62}, "shifts": [{"from": "free CCTBA's C bonded to H, C and 2 Co", "eV": {"r²SCAN": -2.0, "RPBE": -2.04, "PBEsol": -1.83}, "initial-state_part_in_r²SCAN_eV": 0.34, "final-state_part_in_r²SCAN_eV": -2.34}], "in_r²SCAN": {"bader_charge_without_and_with_the_hole_e": [-0.48, -1.21], "species'_gain_of_bader_electrons_with_the_hole": 0.92, "correction_for_the_hole's_images_already_included_eV": 0.0}}, {"line": "O 1s", "atom": "O3", "which_is": "O in CCTBA, bonded to C", "atoms_like_it_with_itself": 6, "bond_lengths_ang": {"C": [1.17]}, "height_over_the_clean_face's_outermost_heavy_atom_ang": 2.7, "binding_energy_eV": {"r²SCAN": 531.62, "RPBE": 531.59, "PBEsol": 531.68}, "shifts": [{"from": "free CCTBA's O bonded to C", "eV": {"r²SCAN": -3.05, "RPBE": -3.12, "PBEsol": -2.94}, "initial-state_part_in_r²SCAN_eV": -0.37, "final-state_part_in_r²SCAN_eV": -2.68}], "in_r²SCAN": {"bader_charge_without_and_with_the_hole_e": [-1.16, -0.75], "species'_gain_of_bader_electrons_with_the_hole": 0.84, "range_of_the_like_atoms'_initial-state_shifts_from_this_one_eV": [-0.09, 0.35], "correction_for_the_hole's_images_already_included_eV": 0.0}}, {"line": "C 1s", "atom": "C4", "which_is": "C in CCTBA, bonded to O and Co, and to Cu of the surface", "atoms_like_it_with_itself": 4, "bond_lengths_ang": {"O": [1.16], "Co": [1.78], "surface Cu": [2.1]}, "height_over_the_clean_face's_outermost_heavy_atom_ang": 2.2, "binding_energy_eV": {"r²SCAN": 285.9, "RPBE": 285.8, "PBEsol": 286.01}, "shifts": [{"from": "free CCTBA's C bonded to O and Co (the mean of 6 such atoms, at 293.23 eV in r²SCAN, which lie from 293.15 to 293.38)", "eV": {"r²SCAN": -2.48, "RPBE": -2.48, "PBEsol": -2.31}, "initial-state_part_in_r²SCAN_eV": 0.14, "final-state_part_in_r²SCAN_eV": -2.62}], "in_r²SCAN": {"bader_charge_without_and_with_the_hole_e": [0.84, 0.18], "species'_gain_of_bader_electrons_with_the_hole": 0.93, "range_of_the_like_atoms'_initial-state_shifts_from_this_one_eV": [-0.16, 0.01], "correction_for_the_hole's_images_already_included_eV": 0.0}}, {"line": "C 1s", "atom": "C5", "which_is": "C in CCTBA, bonded to 2 C and Co, and to Cu of the surface", "atoms_like_it_with_itself": 1, "bond_lengths_ang": {"C": [1.43, 1.56], "Co": [2.0], "surface Cu": [2.07]}, "height_over_the_clean_face's_outermost_heavy_atom_ang": 2.2, "binding_energy_eV": {"r²SCAN": 283.26, "RPBE": 283.33, "PBEsol": 283.54}, "shifts": [{"from": "free CCTBA's C bonded to 2 C and 2 Co", "eV": {"r²SCAN": -2.21, "RPBE": -2.29, "PBEsol": -2.1}, "initial-state_part_in_r²SCAN_eV": 0.35, "final-state_part_in_r²SCAN_eV": -2.56}], "in_r²SCAN": {"bader_charge_without_and_with_the_hole_e": [-0.25, -1.08], "species'_gain_of_bader_electrons_with_the_hole": 0.97, "correction_for_the_hole's_images_already_included_eV": 0.0}}, {"line": "C 1s", "atom": "C6", "which_is": "C in CCTBA, bonded to O and Co", "atoms_like_it_with_itself": 2, "bond_lengths_ang": {"O": [1.14], "Co": [1.75]}, "height_over_the_clean_face's_outermost_heavy_atom_ang": 3.5, "binding_energy_eV": {"r²SCAN": 286.14, "RPBE": 285.95, "PBEsol": 286.15}, "shifts": [{"from": "free CCTBA's C bonded to O and Co (the mean of 6 such atoms, at 293.23 eV in r²SCAN, which lie from 293.15 to 293.38)", "eV": {"r²SCAN": -2.24, "RPBE": -2.34, "PBEsol": -2.17}, "initial-state_part_in_r²SCAN_eV": -0.04, "final-state_part_in_r²SCAN_eV": -2.2}], "in_r²SCAN": {"bader_charge_without_and_with_the_hole_e": [1.01, 0.37], "species'_gain_of_bader_electrons_with_the_hole": 0.9, "range_of_the_like_atoms'_initial-state_shifts_from_this_one_eV": [0.0, 0.17], "correction_for_the_hole's_images_already_included_eV": -0.01}}, {"line": "C 1s", "atom": "C7", "which_is": "C in CCTBA, bonded to 3 H and C", "atoms_like_it_with_itself": 2, "bond_lengths_ang": {"H": [1.09, 1.09, 1.1], "C": [1.53]}, "height_over_the_clean_face's_outermost_heavy_atom_ang": 3.5, "binding_energy_eV": {"r²SCAN": 283.99, "RPBE": 284.03, "PBEsol": 283.95}, "shifts": [{"from": "free CCTBA's C bonded to 3 H and C", "eV": {"r²SCAN": -1.64, "RPBE": -1.75, "PBEsol": -1.62}, "initial-state_part_in_r²SCAN_eV": 0.05, "final-state_part_in_r²SCAN_eV": -1.69}], "in_r²SCAN": {"bader_charge_without_and_with_the_hole_e": [0.04, -1.09], "species'_gain_of_bader_electrons_with_the_hole": 0.63, "range_of_the_like_atoms'_initial-state_shifts_from_this_one_eV": [0.0, 0.08], "correction_for_the_hole's_images_already_included_eV": -0.05}}, {"line": "C 1s", "atom": "C8", "which_is": "C in CCTBA, bonded to 3 H and C", "atoms_like_it_with_itself": 1, "bond_lengths_ang": {"H": [1.09, 1.09, 1.11], "C": [1.53]}, "height_over_the_clean_face's_outermost_heavy_atom_ang": 2.8, "binding_energy_eV": {"r²SCAN": 283.91, "RPBE": 283.94, "PBEsol": 283.88}, "shifts": [{"from": "free CCTBA's C bonded to 3 H and C", "eV": {"r²SCAN": -1.71, "RPBE": -1.84, "PBEsol": -1.69}, "initial-state_part_in_r²SCAN_eV": 0.51, "final-state_part_in_r²SCAN_eV": -2.22}], "in_r²SCAN": {"bader_charge_without_and_with_the_hole_e": [0.0, -1.09], "species'_gain_of_bader_electrons_with_the_hole": 0.58, "correction_for_the_hole's_images_already_included_eV": -0.02}}, {"line": "C 1s", "atom": "C9", "which_is": "C in CCTBA, bonded to 4 C", "atoms_like_it_with_itself": 1, "bond_lengths_ang": {"C": [1.53, 1.53, 1.54, 1.56]}, "height_over_the_clean_face's_outermost_heavy_atom_ang": 3.2, "binding_energy_eV": {"r²SCAN": 284.63, "RPBE": 284.68, "PBEsol": 284.74}, "shifts": [{"from": "free CCTBA's C bonded to 4 C", "eV": {"r²SCAN": -1.71, "RPBE": -1.81, "PBEsol": -1.65}, "initial-state_part_in_r²SCAN_eV": 0.11, "final-state_part_in_r²SCAN_eV": -1.82}], "in_r²SCAN": {"bader_charge_without_and_with_the_hole_e": [0.08, -0.94], "species'_gain_of_bader_electrons_with_the_hole": 0.72, "correction_for_the_hole's_images_already_included_eV": -0.03}}, {"line": "Cu 2p3/2", "atom": "Cu10", "which_is": "surface Cu bonded to 9 Cu, and to 2 C and Co of the species", "atoms_like_it_with_itself": 1, "bond_lengths_ang": {"Cu": "2.51 to 2.68", "species C": [2.07, 2.37], "species Co": [2.6]}, "height_over_the_clean_face's_outermost_heavy_atom_ang": 0.2, "binding_energy_eV": {"r²SCAN": 932.85, "RPBE": 932.86, "PBEsol": 932.87}, "shifts": [{"from": "the substrate's own line", "eV": {"r²SCAN": 0.05, "RPBE": 0.05, "PBEsol": 0.06}, "initial-state_part_in_r²SCAN_eV": 0.22, "final-state_part_in_r²SCAN_eV": -0.17}], "in_r²SCAN": {"bader_charge_without_and_with_the_hole_e": [0.16, 0.65], "correction_for_the_hole's_images_already_included_eV": 0.0}}, {"line": "Cu 2p3/2", "atom": "Cu11", "which_is": "surface Cu bonded to 9 Cu, and to C and Co of the species", "atoms_like_it_with_itself": 5, "bond_lengths_ang": {"Cu": "2.48 to 2.59", "species C": [2.1], "species Co": [2.52]}, "height_over_the_clean_face's_outermost_heavy_atom_ang": 0.1, "binding_energy_eV": {"r²SCAN": 932.94, "RPBE": 932.94, "PBEsol": 932.94}, "shifts": [{"from": "the substrate's own line", "eV": {"r²SCAN": 0.14, "RPBE": 0.13, "PBEsol": 0.13}, "initial-state_part_in_r²SCAN_eV": 0.19, "final-state_part_in_r²SCAN_eV": -0.05}], "in_r²SCAN": {"bader_charge_without_and_with_the_hole_e": [0.07, 0.57], "range_of_the_like_atoms'_initial-state_shifts_from_this_one_eV": [-0.44, 0.08], "correction_for_the_hole's_images_already_included_eV": 0.0}}, {"line": "Cu 2p3/2", "atom": "Cu12", "which_is": "surface Cu bonded to 9 Cu, and to C of the species", "atoms_like_it_with_itself": 1, "bond_lengths_ang": {"Cu": "2.48 to 2.59", "species C": [2.19]}, "height_over_the_clean_face's_outermost_heavy_atom_ang": 0.0, "binding_energy_eV": {"r²SCAN": 932.71, "RPBE": 932.71, "PBEsol": 932.72}, "shifts": [{"from": "the substrate's own line", "eV": {"r²SCAN": -0.09, "RPBE": -0.1, "PBEsol": -0.1}, "initial-state_part_in_r²SCAN_eV": -0.18, "final-state_part_in_r²SCAN_eV": 0.09}], "in_r²SCAN": {"bader_charge_without_and_with_the_hole_e": [0.11, 0.61], "correction_for_the_hole's_images_already_included_eV": 0.0}}], "agreement_of_the_functionals": {"shifts_whose_sign_they_agree_on": 10, "shifts_whose_sign_they_disagree_on": 0, "other_shifts_within_0.1_eV_of_zero_in_one_or_more": 2, "their_mean_span": "0.13 eV, or 8% of the shifts' mean size"}, "clean_face's_top_atoms'_binding_energies_in_r²SCAN_eV": ["Cu bonded to 9 Cu, 0.0 Å deep: 932.48", "Cu bonded to 12 Cu, 2.0 Å deep: 932.77"], "structure": {"about": "In Å, with z along the outward normal. The atoms with lines are numbered, and the rest of the species and the slab's nearest atoms follow.", "cell_ang": [[13.081, 0.0, 0.0], [-6.541, 11.329, 0.0], [0.0, 0.0, 22.0]], "atoms": ["Co1 0.00 0.00 0.00", "C2 -1.98 -0.81 -0.38", "O3 -3.55 -6.16 0.58", "C4 1.76 0.27 0.07", "C5 -2.69 -1.94 0.13", "C6 0.08 -0.99 1.44", "C7 -4.71 -2.88 1.44", "C8 -4.81 -0.55 0.70", "C9 -3.84 -1.66 1.14", "Cu10 -2.96 -2.37 -1.87", "Cu11 1.50 0.17 -2.02", "Cu12 -2.93 0.18 -2.08", "C -3.19 -1.16 2.45", "Co -1.95 -3.80 0.05", "C -1.77 -3.99 1.75", "O -1.59 -4.22 2.86", "C -0.16 -3.87 -0.10", "O 0.90 -4.03 0.38", "C -2.98 -5.29 0.06", "C -0.57 1.61 0.48", "O -0.86 2.57 1.04", "O 0.15 -1.59 2.41", "O 2.78 0.45 0.61", "H -5.56 -2.59 2.06", "H -4.18 -3.67 1.97", "H -5.12 -3.31 0.51", "H -5.45 -0.90 -0.14", "H -5.51 -0.34 1.51", "H -4.33 0.39 0.42", "H -2.47 -1.87 2.85", "H -2.67 -0.21 2.28", "H -3.96 -1.00 3.20", "H -2.51 0.13 -0.11", "Cu -5.13 -1.09 -2.13", "Cu -0.67 -3.63 -2.07", "Cu -0.77 -1.09 -2.04", "Cu -2.94 -4.89 -1.99", "Cu -0.70 1.48 -1.99", "Cu -3.61 1.41 -4.12", "Cu 1.48 -2.32 -2.10", "Cu -3.60 -1.12 -4.09", "Cu -5.09 1.45 -2.13", "Cu -5.12 -3.62 -2.09", "Cu -1.44 0.17 -4.11", "Cu -2.92 2.70 -2.11", "Cu 3.67 1.44 -2.12", "Cu 3.67 -1.11 -2.12", "Cu 2.90 0.16 -4.12", "Cu 1.47 2.70 -2.12", "Cu 0.73 1.41 -4.11", "Cu 0.71 -1.09 -4.10", "Cu -3.60 -3.60 -4.07", "Cu -1.45 -2.35 -4.08", "Cu 1.51 -4.89 -2.11", "Cu -7.27 0.18 -2.12", "Cu 3.64 3.92 -2.12", "Cu 5.81 -2.36 -2.11"]}, "run_times": ["the ground state of a slab in VASP, in PBEsol and then RPBE and then r²SCAN (138 atoms): 9,332 s on 16 vCPUs (AMD EPYC).", "a core hole of a slab in VASP, in PBEsol and then RPBE and then r²SCAN, 12 runs (138 atoms): 5,496 to 8,404 s each on 16 vCPUs (AMD EPYC, Intel Xeon)."]}